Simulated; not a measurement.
{"formula": "Ba4Hf3S10", "space_group": "I4/mmm", "property": "band gap under pressure", "method": {"name": "r²SCAN+rVV10, from cells of slightly less and more volume with the shape and atoms relaxed, at 0 K", "program": "dft", "known_error": "In our tests of r²SCAN on nine mostly stiff crystals without moments, the gap's dE/d ln V was on average 1.0 eV from the measured one and its dE/dP 7 meV per GPa, though a soft crystal's error per GPa can be many times that."}, "notes": ["The slopes leave out spin–orbit coupling, which can change them."], "caution": "The crystal's structure or ground state is in some doubt; see the notes after the results.", "structure": {"cell": {"a": 4.962, "c": 35.46}, "sites": [["Ba", "4e", 0, 0, 0.2999], ["Ba", "4e", 0, 0, 0.4322], ["Hf", "2a", 0, 0, 0], ["Hf", "4e", 0, 0, 0.1425], ["S", "4c", 0, 0.5, 0], ["S", "4e", 0, 0, 0.0703], ["S", "4e", 0, 0, 0.2125], ["S", "8g", 0, 0.5, 0.1389]], "relaxed_in": "r²SCAN+rVV10", "starting_structure": "a calculated one from the Materials Project"}, "values": {"gap_slope_with_pressure_meV_per_GPa": -29.4, "gap_slope_with_log_volume_eV": 2.13, "least_direct_gap_slope_with_log_volume_eV": 2.85, "hydrostatic_bulk_modulus_GPa": 72.4}, "ground_state": {"method": "r²SCAN+rVV10", "program": "dft", "energy_above_hull_meV_per_atom": 10, "band_gap_eV": 0.96, "band_gap_with_spin_orbit_eV": 0.94, "magnetic_order": "none"}, "notes_on_the_results": {"notes": ["With 2% less and more volume (steps of 0.02 in ln V), and the shape and atoms relaxed, the pressure changes by +1.51 and −1.38 GPa, which is a bulk modulus of 72.4 GPa. Each 1% of volume changes a by 0.32% and c by 0.36%.", "The r²SCAN+rVV10 gap changes by −46 meV when squeezed and by +39 meV when stretched, so dE/d ln V is 2.13 eV and dE/dP is −29.4 meV per GPa.", "The least direct gap changes by −61 meV when squeezed and by +53 meV when stretched, so its dE/d ln V is 2.85 eV and its dE/dP is −39.3 meV per GPa.", "The remaining notes are on the crystal's structure and ground state.", "At its size, the gap in r²SCAN+rVV10 is typically 20 to 40% too narrow, by our tests, and can be under half the real one."]}, "run_times": {"this_property": ["r²SCAN+rVV10 relaxation in a fixed cell, 5 runs (17 atoms, 128 k-points): from 14 s (2 steps) to 24 s (5 steps) on 16 vCPUs (AMD EPYC), summing to 94 s.", "r²SCAN+rVV10 single point with band energies, 3 runs (17 atoms, bands at 24 k-points): from 7 s to 10 s (both of those: 49 k-points) on 16 vCPUs (AMD EPYC), summing to 24 s.", "Together these used 31 vCPU-minutes."]}}